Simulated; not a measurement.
{"formula": "SrCa2(PO4)2", "space_group": "R-3m", "property": "spin–orbit splittings at the band edges", "method": {"name": "r²SCAN with spin–orbit coupling", "program": "dft", "known_error": "In our tests on 11 semiconductors with no atom heavier than tellurium, r²SCAN's split-off energies were typically 5% under the measured ones (in Carrier and Wei, arXiv:cond-mat/0403409), while its gaps are usually too narrow, and its spin splittings have had only one test against measurement (Sakano et al., arXiv:1205.3005)."}, "notes": ["The bands, and so the gap, were made self-consistent with spin–orbit coupling, with no atom moved.", "The crystal has an inversion, which with time reversal keeps every level twofold, so no band's spins are split.", "Coordinates of k are in the reciprocal axes of the conventional cell.", "The remaining notes are on the crystal's structure and ground state.", "The gap in r²SCAN is typically 20 to 30% too narrow, by our tests."], "values": {"r²SCAN_gap_without_the_coupling_eV": 6.13, "r²SCAN_gap_with_the_coupling_eV": 6.12, "valence_top_at": "zone-boundary point k = (0, 0, 1.5)", "conduction_bottom_at": "zone-boundary point k = (0, 0, 1.5)", "valence_spin_splitting_meV": 0, "valence_spin_splitting_coefficient_α_eV_Å": 0, "conduction_spin_splitting_meV": 0, "conduction_spin_splitting_coefficient_α_eV_Å": 0}, "structure": {"cell": {"a": 5.281, "c": 19.035}, "sites": [["Sr", "3a", 0, 0, 0], ["Ca", "6c", 0, 0, 0.2051], ["P", "6c", 0, 0, 0.408], ["O", "6c", 0, 0, 0.3272], ["O", "18h", 0.1587, 0.8413, 0.5643]], "relaxed_in": "r²SCAN", "starting_structure": "a calculated one, made by putting other elements into a structure from the Materials Project or the Crystallography Open Database and relaxing it with the learned potential PET-OMat"}, "ground_state": {"method": "r²SCAN", "program": "dft", "energy_above_hull_meV_per_atom": 21, "magnetic_order": "none"}, "notes_on_the_results": {"notes": ["Without the coupling, the valence edge at the zone-boundary point k = (0, 0, 1.5) has three levels within 58 meV. With it, the second pair of levels there lies 11 meV lower than the first, and the third 66 meV lower. The closest fit to one threefold level has a split-off energy of 19 meV. That doesn't count as a value, since unrelated levels can fit so small an energy by chance.", "Without the coupling, the conduction edge isn't a threefold level that lies clear of the other bands, so it gets no split-off energy."]}, "run_times": {"this_property": ["r²SCAN+SOC single point with band energies (13 atoms, 108 k-points, with a search for the band edges over many further k-points): 8 s on 16 vCPUs (AMD EPYC)."]}}